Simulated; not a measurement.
{"formula": "KZr(HPO4)(PO4)", "space_group": "P2/c", "property": "point defect", "of": {"defect": "K vacancy", "site": ["K", "2e", 0, 0.0244, 0.25]}, "method": {"name": "HSE06 supercell at one k-point, with the atoms held where r²SCAN left them after a search in PBEsol, and corrected for its size", "program": "VASP 6.6.1, with our DFT code for the band gap and the permittivities, and pydefect 0.10.1 for the correction", "known_error": "This sort of defect wasn't checked systematically, but donors' levels deeper than 0.1 eV were 0.3 eV from measured ones on average, and anion vacancies' 0.5 eV; it binds localised holes less deeply than our study in r²SCAN, by up to 2 eV in the widest gaps."}, "notes": ["The remaining notes are on the crystal's structure and ground state.", "The gap in r²SCAN is typically 20 to 30% too narrow, by our tests."], "caution": "Some of these results are doubtful; see the notes after them.", "values": {"host_band_gap_eV": 6.18, "stable_charges": [0, -1], "further_charges_may_be_stable": true, "transition_levels": [{"charges": "0/-1", "above_valence_band_eV": 0.85, "below_conduction_band_eV": 5.33}]}, "structure": {"cell": {"a": 9.278, "b": 5.382, "c": 16.589, "beta": 114.28}, "sites": [["K", "2e", 0, 0.0244, 0.25], ["K", "2f", 0.5, 0.9381, 0.25], ["Zr", "4g", 0.2527, 0.2256, 0.4982], ["H", "4g", 0.2528, 0.4634, 0.2425], ["P", "4g", 0.1627, 0.2733, 0.111], ["P", "4g", 0.3347, 0.2747, 0.8847], ["O", "4g", 0.0126, 0.2408, 0.4098], ["O", "4g", 0.1942, 0.4925, 0.5698], ["O", "4g", 0.2263, 0.0418, 0.0839], ["O", "4g", 0.254, 0.296, 0.7846], ["O", "4g", 0.2548, 0.2913, 0.2142], ["O", "4g", 0.2639, 0.0554, 0.9161], ["O", "4g", 0.3126, 0.4857, 0.4285], ["O", "4g", 0.4874, 0.2223, 0.5865]], "relaxed_in": "r²SCAN", "starting_structure": "a calculated one from the Materials Project"}, "ground_state": {"method": "r²SCAN", "program": "our DFT code", "energy_above_hull_meV_per_atom": 5, "magnetic_order": "none"}, "notes_on_the_results": {"notes": ["Charges from +1 to −1 were calculated, in a supercell of 104 atoms whose images lie 10.7 Å apart. There, at one mean-value k-point, away from Γ, VASP relaxed six defect structures with PBEsol, and then, with r²SCAN, the best at each charge that the defect held. A relaxation stops, often at its first step in the second functional, once it is predicted to gain under 4 meV more in the first or 8 meV in the second, and that gain is counted. One that runs out of steps may have up to 50 meV left. The size correction (after Kumagai and Oba) uses a static permittivity of 7.7 to 8.5 by axis. Of two sites it is on the one that is lowest at a charge of −1, by 0.01 eV in PBEsol. Its other charges were started only there, and on another site its levels may differ.", "VASP then ran HSE06 on two of the defect's structures and on the perfect cell, with the atoms held. Those are the states that were stable in r²SCAN or might become so, and the hybrid hasn't tested any other charge. The valence-band top is the perfect cell's highest level, moved by r²SCAN's step from its k-point to the true top, and the gap of 6.2 eV is HSE06's by our DFT code.", "As the Fermi level rises through the gap, the defect's charge goes from 0 to −1. (0/−1) lies 0.85 eV above the valence-band top and 5.33 eV below the conduction-band bottom. No positive state was found to be stable in the gap (but no starting structure put a second hole into the first one's distortion).", "Counting from the valence-band top, the study from r²SCAN's energies, in the same gap, has (0/−1) at 1.74 eV. That study's energy at a charge of 0 isn't plain r²SCAN's, whose self-interaction tends to spread a carrier. The trapped hole's energy is taken from its orbital, as calculated in the same structure without that carrier.", "At a charge of −1, its 8 nearest O (at first 2.78 to 3.03 Å away) move about 0.05 Å outwards, its 2 nearest H (at first 3.37 Å away) move about 0.05 Å inwards, and its 2 nearest P (at first 3.39 Å away) move by under 0.05 Å on average. At a charge of 0, with one unpaired electron and 67% of the atoms' spin on one O, its 8 nearest O (at first 2.78 to 3.03 Å away) move about 0.05 Å outwards, its 2 nearest H (at first 3.37 Å away) move about 0.1 Å outwards, and its 2 nearest P (at first 3.39 Å away) move by under 0.05 Å on average.", "With self-interaction taken out, the study in r²SCAN traps a hole 1.74 eV from the valence-band top, at a charge of 0. Methods can differ by half an eV or more on such a carrier, even on one structure.", "HSE06 often makes so wide a gap too narrow, by a few tenths of an eV or, in the widest, by over 2 eV, so levels may lie further from one edge or both than is given, and one just inside the true gap may be missed."]}, "run_times": {"this_property": ["Our DFT code, r²SCAN single point (52 atoms, 12 k-points): 11 s on 16 vCPUs (AMD EPYC).", "Our DFT code, HSE06 single point with band energies (52 atoms, 8 k-points, bands at 3 k-points): 2.7 min on 32 vCPUs (AMD EPYC).", "Our DFT code, r²SCAN single point with band energies (52 atoms, 30 k-points, bands at 4 k-points): 17 s on 16 vCPUs (AMD EPYC).", "Our DFT code, r²SCAN DFPT Γ-point phonons, permittivity and Born charges with their ground state (52 atoms, 12 k-points, further k-points of its own for the field's response): 2.7 min on 16 vCPUs (AMD EPYC).", "pydefect, finite-size charge corrections, 14 runs: 2 to 3 s each on 4 vCPUs, summing to 34 s.", "Its runs, timed or not, include those on the perfect crystal, and the semilocal search for the defect's structures."]}}